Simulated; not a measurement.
{"formula": "LuMg2Cr3S8", "space_group": "R-3m", "property": "effective masses", "method": {"name": "r²SCAN without spin–orbit coupling or phonons, as the bare bands' conductivity masses, averaged over each edge's carriers at 300 K", "program": "The DFT code and BoltzTraP2 26.3.1", "known_error": "We have no test on magnets or on bands as narrow as its holes', whose masses depend strongly on the functional, and whose real carriers often hop as small polarons."}, "notes": ["A carrier's mass is the harmonic mean over directions.", "The distance to the next band is the least at one k-point, among the states within 0.1 eV of the edge.", "The moments are held in their order, which a real crystal may have lost at 300 K. Another order, even of nearly the same energy, can halve or double a heavy mass.", "The remaining notes are on the crystal's structure and ground state.", "r²SCAN can choose the wrong magnetic order, or give one to a crystal that really has none."], "caution": "The crystal's structure or ground state is in some doubt; see the notes after the results.", "structure": {"cell": {"a": 7.309, "c": 18.107}, "sites": [["Lu", "3a", 0, 0, 0], ["Mg", "6c", 0, 0, 0.3755], ["Cr", "9d", 0.5, 0, 0.5], ["S", "6c", 0, 0, 0.2374], ["S", "18h", 0.1573, 0.8427, 0.0944]], "relaxed_in": "r²SCAN", "starting_structure": "a calculated one from the Materials Project"}, "values": {"electron_mass_mₑ": 1.2, "electron_masses_by_direction_mₑ": {"in the ab plane": 0.85, "along c": 17}, "electron_density_of_states_mass_mₑ": 3.8, "effective_density_of_conduction_states_at_300_K_per_cm3": 1.8e+20, "distance_to_the_next_conduction_band_of_its_spin_eV": 0.05, "hole_mass_mₑ": 3.3, "hole_masses_by_direction_mₑ": {"in the ab plane": 3.1, "along c": 3.9}, "hole_density_of_states_mass_mₑ": 8.3, "effective_density_of_valence_states_at_300_K_per_cm3": 6e+20, "distance_to_the_next_valence_band_of_its_spin_eV": 0.04}, "ground_state": {"method": "r²SCAN", "program": "dft", "energy_above_hull_meV_per_atom": 37, "magnetic_order": "antiferromagnetic"}, "notes_on_the_results": {"notes": ["The magnetic cell is twice as large as the crystal's primitive cell. That folds the bands, so the next band can be the same one, brought from another wavevector.", "The remaining notes are on the crystal's structure and ground state.", "Without a U, the gap in r²SCAN of a compound with moments on an open d shell can be several times too narrow."]}, "run_times": {"this_property": ["r²SCAN single point with band energies, 9 runs (28 atoms, 75 k-points, spin-polarised): from 20 s (bands at 2 k-points) to 3.4 min (bands at 257 k-points) on 16 vCPUs (Intel Xeon), summing to 15 min.", "BoltzTraP2, band interpolation and Boltzmann transport (28 atoms, 22 bands, 431 irreducible k-points): 13 s on 4 vCPUs (Intel Xeon).", "Together these used 3.9 vCPU-hours."]}}